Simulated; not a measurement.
{"material": "amorphous La₂Si₂O₇", "defect": "Cl in place of O", "method": "These results are calculated by density functional theory, in the hybrid HSE06 unless a key names another functional. The film is modelled by 6 periodic cells, with no surface, which were chosen from 8 for a low energy, a wide gap and few dangling bonds. First the learned potential PET-MAD-S 1.6 quenched them from the melt at about 70 K/ps, with springs to keep hot anions from pairing. r²SCAN then aged each by keeping whichever of over 100 local disturbances lowered it, and r²SCAN+rVV10 relaxed it to zero stress. Plain r²SCAN then relaxed its atoms once more. Each site is a random O atom of a cell. The film only relaxes about the defect, and isn't melted or annealed with it, so an impurity that was there during growth may be bonded otherwise. Our plane-wave PAW DFT code relaxed each charge at fixed volume and spin, first in r²SCAN (500 eV) from distorted starts and from the neighbouring charges' structures, and then in HSE06 (450 eV) from the best of those, at Γ. Spin–orbit coupling and zero-point motion are left out. Charged cells have Kumagai and Oba's correction, and vertical levels that of Gake et al., both in our own code, with the film's dielectric constants from perturbation theory in r²SCAN, at Γ in one to three of its cells. A carrier that is trapped away from the defect gets a point charge of its own, even in a neutral cell. With a distant carrier the correction is rough, and can be off by more than the error stated below.", "known_error": "In our tests, mostly on vacancies, H and main-group guests in oxides and nitrides, a site's thermodynamic level in HSE06 moved by 0.05 eV in VASP at the same structures (root mean square), by 0.2 in a cell four times as large, and by 0.2 with 60% more starts, which moved a mean of six sites by 0.1. Most hardly moved, and a few by 1 eV or more. Those starts moved HSE06's vertical levels by 0.4 eV, and formation energies in both HSE06 and r²SCAN by 0.2, apart from two sites in Si₃N₄. Where we compared them, HSE06's gaps of such cells lay from about 1.5 eV under measured ones (SiO₂ and AlN) to about 1 over (Nb₂O₅), so whether a level near an edge is in a real film's gap isn't settled.", "check_against_measurements": "In HSE06, eleven vertical levels in amorphous oxides were 0.9 eV from measured absorption, photoemission and detrapping energies (root mean square), which misses our bar of 0.6, though an absorption also has the attraction that these leave out. The error in a change was 1.2 eV, against 2.1 for predicting none. HSE06's thermodynamic levels in two silicate glasses failed against redox potentials in melts: under 80% of pairs were in order, and changes were worse than predicting none. A melt compensates each charge and these cells don't, and the errors follow the defect's charge, by about 1 eV for each unit.", "definitions": "A level is the Fermi level at which two relaxed charges are equal in energy, whatever barrier lies between them. A vertical level keeps the atoms of its first charge, and has no attraction between electron and hole. Each method's edges are its own highest filled and lowest empty levels of the same cell with nothing added. They can be tail states, and they and the film's own traps can lie on the miscoordinated atoms that a fast quench leaves. U is the level at which a charge gains an electron less that at which it loses one. It is given only at sites where every carrier is on or beside the defect, so its mean needn't be the difference of the mean levels. A carrier counts as spread if under about half of it lies in a sphere of 15 atoms' volume. So small a cell can't hold a shallow, hydrogen-like state. A state with no unpaired electron is spin-restricted. Each method has its own state of each charge, which is the lowest that it found, except that one with a spread carrier has to be 0.7 eV lower to count, and one with a carrier trapped elsewhere 0.5 eV. Charges that weren't tried can be lower, as the film itself can trap further carriers. A bond is any contact within 0.45 Å of the covalent radii's sum that no third atom bridges at over 80°. But two cations, or two anions, that have two N or O neighbours in common count as bonded only if they share a filled orbital near the gap. Formation energies have the Fermi level at the method's own valence edge, and exchange atoms with Cl₂ molecules and O₂ molecules. They leave out what the glass itself gained, where undoing the defect shows a gain. An atom's spin or share is that in its Voronoi cell. Where a state lists contacts between the film's cations, two that have an N or O neighbour in common appear only if they share a filled orbital near the gap. A real bond can be missing from that list.", "charges_tried": ["+1", "0", "−1"], "site": "2 of 6", "place_angstrom": [3.65, 4.54, 5.53], "bonds_of_the_O_that_was_there_in_r2scan": "Si at 1.62, La at 2.38, La at 2.43 Å", "the_host_cells_atoms_by_number_of_bonds_in_r2scan": {"La": {"6": 3, "7": 6, "8": 11}, "O": {"2": 3, "3": 46, "4": 21}, "Si": {"4": 20}}, "structure_before_relaxing_made_from_the_r2scan_host": {"lattice_angstrom": [[11.827, -0.189, -0.436], [-0.199, 11.083, 0.387], [-0.418, 0.364, 11.994]], "positions_angstrom": {"La1": [1.03, 6.84, 3.81], "La2": [10.43, 5.67, 6.01], "La3": [8.43, 5.66, 9.57], "La4": [3.99, 1.27, 1.88], "La5": [2.91, 9.39, 6.31], "La6": [5.82, 4.3, 0.14], "La7": [7.05, 10.59, 5.03], "La8": [8.84, 6.11, 2.24], "La9": [1.8, 6.75, 9.69], "La10": [2.69, 10.22, 9.88], "La11": [7.77, 9.98, 1.3], "La12": [11.55, 1.12, 1.29], "La13": [2.99, 3.25, 8.86], "La14": [9.23, 2.0, 6.92], "La15": [5.1, 6.84, 8.0], "La16": [2.03, 3.06, 4.61], "La17": [10.99, 10.38, 5.57], "La18": [5.8, 3.87, 4.61], "La19": [10.89, 8.59, 11.68], "La20": [8.29, 9.49, 8.28], "O21": [2.77, 7.09, 5.68], "O22": [8.95, 10.99, 6.29], "O23": [1.11, 5.15, 5.8], "O24": [4.07, 0.0, 7.26], "O25": [2.17, 2.31, 6.85], "O26": [2.13, 4.99, 2.81], "O27": [11.23, 2.18, 9.66], "O28": [1.05, 8.43, 1.99], "O29": [6.11, 4.75, 8.75], "O30": [0.45, 8.97, 9.79], "O31": [10.27, 4.05, 8.0], "O32": [6.45, 2.63, 1.75], "O33": [5.21, 0.39, 9.42], "O34": [1.73, 1.18, 9.04], "O35": [5.89, 10.26, 2.7], "O36": [4.79, 6.58, 1.01], "O37": [1.58, 9.41, 4.34], "O38": [9.56, 0.3, 8.83], "O39": [3.09, 4.09, 12.76], "O40": [-0.1, 6.92, 8.24], "O41": [9.83, 8.36, 1.66], "O42": [7.16, 8.4, 6.33], "O43": [2.78, 8.4, 11.36], "O44": [4.95, 7.71, 3.37], "O45": [5.21, 2.36, 7.78], "O46": [7.23, 3.42, 6.64], "O47": [10.95, 10.37, 3.06], "O48": [11.35, 2.41, 3.29], "O49": [6.78, 0.2, 7.2], "O50": [1.0, 4.36, 9.55], "O51": [6.89, 7.72, 9.32], "O52": [4.47, 0.16, -0.29], "O53": [9.88, 7.75, 9.54], "O54": [4.22, 6.35, 10.51], "O55": [8.41, 6.4, 4.69], "O56": [9.17, 1.73, 11.07], "O57": [7.08, 7.73, 1.85], "O58": [10.85, 7.92, 4.13], "O59": [8.65, 9.45, 3.68], "O60": [6.31, 5.38, 2.65], "O61": [6.08, 6.04, 5.99], "O62": [8.91, 3.49, 2.67], "O63": [4.16, 2.32, 3.9], "O64": [11.52, 1.29, 6.61], "O65": [6.67, 1.3, 11.32], "O66": [3.29, 8.36, 8.47], "O67": [7.57, 3.89, 11.29], "O68": [4.69, 9.82, 4.89], "O69": [1.9, 2.44, 2.27], "O70": [10.53, 5.81, 0.51], "O71": [3.0, 5.49, 7.84], "O72": [7.98, 9.22, 11.2], "O73": [10.54, 4.64, 10.42], "O74": [7.57, 2.56, 9.08], "O75": [4.69, 2.82, 10.55], "O76": [8.45, 6.34, 7.27], "O77": [5.42, 8.64, 11.3], "O78": [10.81, 5.09, 3.42], "O79": [3.41, 9.66, 2.52], "O80": [0.43, 6.75, 11.61], "O81": [10.78, 11.03, 11.55], "O82": [7.37, 1.86, 4.06], "O83": [1.22, 10.73, 7.26], "O84": [10.42, 8.93, 7.3], "O85": [7.2, 6.57, 11.58], "O86": [9.87, 3.5, 5.2], "O87": [1.48, 11.13, 2.13], "O88": [0.69, 4.02, 0.8], "O89": [8.69, 1.0, 1.83], "Si90": [10.1, 8.98, 3.14], "Si91": [1.76, 9.68, 2.75], "Si92": [4.15, 7.63, 11.54], "Si93": [7.51, 6.82, 5.98], "Si94": [6.5, 3.36, 8.05], "Si95": [2.63, 5.58, 6.24], "Si96": [6.91, 8.04, 10.94], "Si97": [-0.56, 5.61, 12.13], "Si98": [1.21, 1.16, 7.49], "Si99": [10.27, 0.93, 10.11], "Si100": [11.28, 3.74, 9.22], "Si101": [10.29, 3.56, 3.65], "Si102": [7.83, 2.18, 2.52], "Si103": [4.75, 9.32, 3.36], "Si104": [7.74, 2.42, 10.74], "Si105": [2.14, 3.92, 1.61], "Si106": [5.8, 6.87, 2.28], "Si107": [11.1, 8.06, 8.48], "Si108": [5.38, 0.68, 7.8], "Si109": [5.1, 1.28, 10.8], "Cl110": [3.65, 4.54, 5.53]}}, "gap_in_hse06_ev": 5.89, "gap_in_r2scan_ev": 4.62, "levels": [{"charges": "+1/0", "above_valence_edge_in_hse06_ev": 5.05, "below_conduction_edge_in_hse06_ev": 0.84, "above_valence_edge_in_r2scan_ev": 4.12, "notes_on_hse06": ["Here a carrier lies mainly on the film's atoms beyond the defect's first neighbours at charge 0, in a trap that the film has anyway or that the defect made."]}, {"charges": "0/−1", "above_valence_edge_in_hse06_ev": 4.57, "below_conduction_edge_in_hse06_ev": 1.32, "above_valence_edge_in_r2scan_ev": 3.86, "notes_on_hse06": ["Here a carrier lies mainly on the film's atoms beyond the defect's first neighbours at charge 0, in a trap that the film has anyway or that the defect made."]}, {"charges": "+1/−1", "above_valence_edge_in_hse06_ev": 4.81, "below_conduction_edge_in_hse06_ev": 1.08, "above_valence_edge_in_r2scan_ev": 3.99}], "vertical_levels": [{"from_charge": "−1", "to_charge": "0", "above_valence_edge_in_hse06_ev": 2.45, "below_conduction_edge_in_hse06_ev": 3.45}], "states_in_hse06": [{"charge": "+1", "unpaired_electrons": 0, "lowest_of_the_charges_tried_at_fermi_levels": "below 4.81 eV", "formation_energy_in_hse06_ev": -0.7, "formation_energy_in_r2scan_ev": -0.01, "correction_included_in_hse06_ev": 0.17, "bonds_of_the_added_Cl": "La at 2.82, La at 3.06, La at 3.12 Å", "unpaired_electrons_tried_in_either_method": [0], "starts": {"HSE06": 1, "r²SCAN": 10}, "largest_force_ev_per_angstrom": 0.029, "relaxed_positions_of_atoms_that_moved_over_0.15_angstrom": {"La1": [0.94, 6.95, 3.98], "La2": [10.18, 5.37, 6.05], "La4": [4.19, 1.24, 2.24], "La5": [3.08, 9.45, 6.22], "La8": [8.88, 6.19, 2.38], "La9": [1.89, 6.44, 10.44], "La10": [2.59, 10.12, 9.65], "La11": [7.8, 10.04, 1.14], "La12": [11.83, 1.13, 1.3], "La14": [9.24, 1.79, 6.98], "La15": [4.95, 6.74, 8.08], "La16": [2.05, 3.43, 4.53], "La17": [11.05, 10.16, 5.6], "La18": [6.05, 3.96, 4.59], "La20": [8.38, 9.3, 8.23], "O21": [1.58, 7.59, 6.33], "O22": [8.95, 10.78, 6.33], "O23": [0.76, 5.2, 6.13], "O25": [2.1, 2.39, 6.67], "O26": [1.81, 5.14, 2.72], "O28": [0.95, 8.55, 1.92], "O30": [0.57, 8.7, 9.84], "O31": [10.27, 3.89, 8.0], "O33": [4.86, 0.54, 9.53], "O34": [1.72, 1.19, 8.86], "O35": [5.93, 10.31, 2.52], "O36": [4.86, 6.76, 1.08], "O37": [1.79, 9.19, 4.24], "O38": [9.66, 0.1, 8.86], "O39": [2.6, 4.9, 12.29], "O40": [0.17, 6.62, 8.31], "O41": [9.83, 8.49, 1.57], "O43": [2.89, 8.52, 11.37], "O44": [5.19, 7.85, 3.48], "O48": [11.46, 2.49, 3.18], "O49": [6.82, 0.16, 7.49], "O50": [0.94, 4.22, 9.67], "O52": [4.38, 0.56, 0.01], "O53": [10.02, 7.48, 9.49], "O54": [4.35, 6.52, 10.59], "O55": [8.3, 6.29, 4.78], "O56": [9.03, 1.54, 11.06], "O58": [10.73, 7.95, 4.0], "O59": [8.64, 9.56, 3.57], "O61": [6.1, 5.96, 6.16], "O63": [4.2, 2.73, 4.11], "O64": [11.5, 1.14, 6.51], "O65": [6.52, 1.36, 11.27], "O66": [3.49, 8.46, 8.36], "O68": [4.58, 10.2, 4.57], "O69": [2.24, 2.67, 2.1], "O70": [10.18, 5.66, 0.49], "O71": [2.65, 5.65, 8.08], "O72": [8.15, 9.08, 11.09], "O75": [4.56, 3.02, 10.55], "O77": [5.56, 8.81, 11.36], "O78": [10.71, 5.05, 3.55], "O79": [3.48, 9.43, 2.25], "O80": [0.2, 6.65, 11.91], "O83": [1.33, 10.74, 7.12], "O84": [10.61, 8.63, 7.28], "O86": [9.82, 3.24, 5.15], "O87": [1.72, 11.2, 2.47], "O88": [0.4, 3.88, 0.91], "O89": [8.56, 1.01, 1.73], "Si90": [10.1, 9.1, 3.04], "Si91": [1.89, 9.62, 2.68], "Si92": [4.29, 7.82, 11.61], "Si95": [1.41, 6.24, 7.17], "Si97": [-0.84, 5.48, 12.23], "Si98": [1.23, 1.17, 7.3], "Si103": [4.79, 9.39, 3.18], "Si105": [1.98, 4.15, 1.46], "Si106": [5.91, 6.97, 2.32], "Si107": [11.27, 7.81, 8.49], "Si109": [4.92, 1.48, 10.9], "Cl110": [3.6, 5.73, 5.05]}}, {"charge": "0", "unpaired_electrons": 1, "carriers": "some trapped elsewhere in the film", "formation_energy_in_hse06_ev": 4.35, "formation_energy_in_r2scan_ev": 4.11, "bonds_of_the_added_Cl": "La at 2.89, La at 3.00, La at 3.09 Å", "atoms_with_most_spin": [{"atom": "La16", "spin": 0.22, "from_the_added_atom_angstrom": 2.9, "bonds": "O at 2.30, O at 2.39, O at 2.56, O at 2.61, O at 2.68, O at 2.85, Cl at 2.89 Å"}], "other_minima": [{"uncorrected_energy_over_this_in_hse06_ev": 0.07, "unpaired_electrons": 1}], "unpaired_electrons_tried_in_either_method": [1], "starts": {"HSE06": 4, "r²SCAN": 25}, "largest_force_ev_per_angstrom": 0.02, "relaxed_positions_of_atoms_that_moved_over_0.15_angstrom": {"La1": [0.99, 6.87, 3.98], "La2": [10.18, 5.39, 6.02], "La4": [4.14, 1.15, 2.28], "La5": [2.96, 9.6, 6.16], "La8": [8.9, 6.18, 2.38], "La9": [1.87, 6.46, 10.44], "La10": [2.58, 10.15, 9.63], "La11": [7.83, 10.02, 1.15], "La12": [11.92, 1.05, 1.35], "La14": [9.21, 1.82, 7.01], "La15": [4.9, 6.81, 8.03], "La16": [2.03, 3.25, 4.55], "La18": [6.02, 3.97, 4.58], "La20": [8.39, 9.32, 8.21], "O21": [1.62, 7.61, 6.3], "O23": [0.73, 5.24, 6.14], "O26": [1.84, 5.04, 2.74], "O27": [11.1, 2.09, 9.66], "O28": [1.0, 8.39, 1.82], "O30": [0.55, 8.71, 9.87], "O33": [4.87, 0.54, 9.52], "O35": [5.98, 10.24, 2.54], "O36": [4.87, 6.75, 1.06], "O37": [1.86, 9.09, 4.11], "O38": [9.61, 0.11, 8.87], "O39": [2.58, 4.88, 12.28], "O40": [0.16, 6.68, 8.28], "O43": [2.88, 8.52, 11.36], "O44": [5.23, 7.77, 3.49], "O49": [6.82, 0.21, 7.49], "O50": [0.9, 4.26, 9.68], "O52": [4.42, 0.51, 0.03], "O53": [10.0, 7.51, 9.46], "O54": [4.33, 6.53, 10.57], "O55": [8.29, 6.29, 4.76], "O56": [9.04, 1.58, 11.06], "O58": [10.75, 7.86, 3.99], "O61": [6.1, 6.02, 6.15], "O63": [4.22, 2.73, 4.07], "O66": [3.49, 8.55, 8.29], "O68": [4.6, 10.13, 4.56], "O69": [2.24, 2.59, 2.04], "O70": [10.16, 5.63, 0.5], "O71": [2.62, 5.7, 8.1], "O72": [8.14, 9.08, 11.08], "O73": [10.38, 4.53, 10.42], "O75": [4.58, 3.0, 10.58], "O77": [5.55, 8.82, 11.34], "O78": [10.7, 5.03, 3.54], "O79": [3.56, 9.31, 2.19], "O80": [0.15, 6.61, 11.87], "O84": [10.63, 8.72, 7.28], "O85": [7.07, 6.56, 11.48], "O86": [9.79, 3.24, 5.15], "O87": [1.75, 11.03, 2.17], "O88": [0.39, 3.85, 0.91], "O89": [8.53, 0.97, 1.79], "Si91": [1.95, 9.48, 2.53], "Si92": [4.28, 7.82, 11.59], "Si95": [1.4, 6.29, 7.17], "Si97": [-0.87, 5.44, 12.24], "Si103": [4.83, 9.31, 3.18], "Si105": [1.98, 4.09, 1.45], "Si106": [5.93, 6.94, 2.29], "Si107": [11.26, 7.86, 8.47], "Si109": [4.94, 1.45, 10.91], "Cl110": [3.58, 5.62, 5.12]}}, {"charge": "−1", "unpaired_electrons": 0, "carriers": "on or beside the defect", "lowest_of_the_charges_tried_at_fermi_levels": "above 4.81 eV", "formation_energy_in_hse06_ev": 8.92, "formation_energy_in_r2scan_ev": 7.97, "correction_included_in_hse06_ev": 0.01, "bonds_of_the_added_Cl": "La at 2.77, La at 3.03, La at 3.04 Å", "shortest_new_or_shortened_unbridged_contacts_between_the_films_cations": ["La16–Si95 at 2.90 Å"], "other_minima": [{"uncorrected_energy_over_this_in_hse06_ev": -0.22, "unpaired_electrons": 0, "carriers": "some trapped elsewhere in the film"}], "unpaired_electrons_tried_in_either_method": [0, 2], "starts": {"HSE06": 2, "r²SCAN": 30}, "largest_force_ev_per_angstrom": 0.025, "relaxed_positions_of_atoms_that_moved_over_0.15_angstrom": {"La2": [10.56, 5.51, 6.32], "La4": [4.37, 1.6, 2.04], "La6": [5.84, 4.39, -0.06], "La8": [9.01, 6.46, 2.53], "La9": [1.66, 6.7, 9.64], "La10": [2.65, 10.12, 9.72], "La11": [7.77, 10.17, 1.06], "La13": [2.72, 3.21, 8.74], "La15": [4.98, 6.67, 7.92], "La17": [11.06, 10.03, 5.69], "La18": [6.18, 4.02, 4.5], "La19": [11.38, 8.76, 11.9], "O21": [0.98, 6.82, 6.34], "O23": [0.73, 4.26, 6.88], "O24": [4.15, -0.16, 7.27], "O25": [2.37, 1.95, 6.7], "O26": [2.09, 4.84, 2.92], "O27": [11.21, 2.22, 10.06], "O28": [1.53, 8.23, 2.18], "O31": [10.14, 3.88, 8.29], "O32": [6.56, 2.88, 1.8], "O33": [5.0, 0.5, 9.47], "O34": [1.62, 1.12, 8.96], "O35": [5.89, 10.64, 2.61], "O37": [1.48, 9.54, 4.45], "O38": [9.7, 0.41, 8.71], "O39": [3.2, 4.09, 12.93], "O40": [-0.56, 6.68, 8.85], "O41": [9.93, 8.86, 1.42], "O43": [2.62, 8.36, 11.33], "O44": [4.97, 8.12, 2.89], "O47": [10.76, 10.67, 3.35], "O48": [11.42, 2.59, 3.2], "O50": [0.92, 4.35, 9.78], "O51": [6.72, 7.79, 9.13], "O52": [4.33, 0.44, -0.16], "O53": [9.72, 7.98, 9.9], "O54": [4.04, 6.28, 10.47], "O55": [8.56, 6.37, 4.83], "O56": [8.94, 1.54, 11.0], "O57": [7.17, 7.9, 1.52], "O58": [10.71, 8.02, 3.77], "O59": [8.48, 9.44, 3.43], "O60": [6.48, 5.75, 2.73], "O61": [6.26, 5.93, 6.05], "O62": [8.95, 3.67, 2.74], "O63": [4.31, 2.83, 4.06], "O64": [11.63, 1.08, 6.35], "O65": [6.45, 1.5, 11.34], "O66": [3.19, 8.28, 8.39], "O68": [4.82, 9.93, 4.84], "O69": [2.03, 2.27, 2.31], "O70": [10.78, 5.89, 0.91], "O72": [7.56, 9.47, 10.93], "O73": [10.48, 4.71, 10.68], "O74": [7.46, 2.45, 9.03], "O75": [4.5, 2.99, 10.43], "O77": [5.14, 8.65, 11.07], "O78": [10.9, 5.17, 3.69], "O79": [3.34, 10.21, 2.73], "O83": [1.27, 10.46, 7.41], "O84": [10.34, 8.75, 7.47], "O85": [7.02, 6.67, 11.36], "O87": [0.94, 10.69, 1.95], "O89": [8.79, 1.21, 1.67], "Si90": [10.04, 9.27, 2.99], "Si92": [3.99, 7.58, 11.46], "Si93": [7.63, 6.81, 6.09], "Si95": [1.85, 5.38, 6.43], "Si96": [6.68, 8.15, 10.74], "Si97": [-0.49, 5.64, 12.34], "Si98": [1.26, 0.97, 7.37], "Si100": [11.2, 3.75, 9.5], "Si102": [7.95, 2.31, 2.48], "Si103": [4.78, 9.66, 3.25], "Si105": [2.2, 3.8, 1.7], "Si106": [5.91, 7.09, 2.06], "Si107": [10.9, 8.02, 8.79], "Si109": [4.89, 1.46, 10.8], "Cl110": [3.8, 6.95, 5.14]}}]}